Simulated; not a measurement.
{"formula": "Nb2Fe3Zn", "space_group": "P6_3/mmc", "property": "Bader charges", "method": {"name": "r²SCAN, with Bader's analysis of the density", "program": "our DFT code", "known_error": "In our tests on over 100 crystals, our DFT code's and VASP's mean charges of an element differed by 0.01 e in the median, and by about 0.3 e at most, in perchlorates, where our DFT code's match a calculation with all the electrons."}, "notes": ["A Bader charge is not an oxidation state: in a salt it's usually smaller, and in an alloy it also counts how the atoms share the space.", "Our own script averages the atoms' charges, and gives any maximum of the density on a bond between two like atoms of a non-metal or metalloid to those atoms.", "Electrons between the atoms, as in an electride, count as an atom's unless the density has a maximum there.", "The remaining notes are on the crystal's structure and ground state.", "r²SCAN puts the magnetic metals Cr, Fe and Co too low in energy beside many of their compounds, so one that has been made can seem unstable, most of all where that element is among its competing phases.", "r²SCAN can give a metal moments that are too large, or that the real one lacks, and can choose the wrong order."], "structure": {"cell": {"a": 4.857, "c": 8.087}, "sites": [["Nb", "4f", "1/3", "2/3", 0.0619], ["Fe", "6h", 0.8293, 0.6586, 0.25], ["Zn", "2a", 0, 0, 0]], "relaxed_in": "r²SCAN", "starting_structure": "a calculated one from the Alexandria database"}, "values": {"mean_charges_e": {"Nb": 0.8, "Fe": -0.39, "Zn": -0.44}, "mean_basin_volumes_Å3": {"Nb": 15.2, "Fe": 13.0, "Zn": 13.0}}, "ground_state": {"method": "r²SCAN", "program": "our DFT code", "energy_above_hull_meV_per_atom": 22, "magnetic_order": "antiferromagnetic"}, "run_times": {"this_property": ["Our DFT code, r²SCAN single point with Bader charges (12 atoms, 600 k-points, spin-polarised): 43 s on 16 vCPUs (AMD EPYC)."]}}